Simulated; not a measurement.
{"formula": "LaYS3", "space_group": "Pnma", "property": "spin–orbit splittings at the band edges", "method": {"name": "r²SCAN with spin–orbit coupling", "program": "dft", "known_error": "In our tests on 11 semiconductors with no atom heavier than tellurium, r²SCAN's split-off energies were typically 5% under the measured ones (in Carrier and Wei, arXiv:cond-mat/0403409), while its gaps are usually too narrow, and its spin splittings have had only one test against measurement (Sakano et al., arXiv:1205.3005)."}, "notes": ["The bands, and so the gap, were made self-consistent with spin–orbit coupling, with no atom moved.", "The crystal has an inversion, which with time reversal keeps every level twofold, so no band's spins are split.", "The remaining notes are on the crystal's structure and ground state.", "The gap in r²SCAN is typically 20 to 30% too narrow, by our tests."], "caution": "The crystal's structure or ground state is in some doubt; see the notes after the results.", "values": {"r²SCAN_gap_without_the_coupling_eV": 1.2, "r²SCAN_gap_with_the_coupling_eV": 1.19, "valence_top_at": "Γ", "conduction_bottom_at": "Γ", "valence_spin_splitting_meV": 0, "valence_spin_splitting_coefficient_α_eV_Å": 0, "conduction_spin_splitting_meV": 0, "conduction_spin_splitting_coefficient_α_eV_Å": 0}, "measured": ["Measured on LaS3Y (P21/m): band gap 2.0 eV (at an unstated temperature)."], "structure": {"cell": {"a": 7.493, "b": 4.056, "c": 15.453}, "sites": [["La", "4c", 0.1425, 0.25, 0.1999], ["Y", "4c", 0.2716, 0.25, 0.9565], ["S", "4c", 0.0127, 0.25, 0.3961], ["S", "4c", 0.1517, 0.25, 0.7851], ["S", "4c", 0.372, 0.25, 0.5599]], "relaxed_in": "r²SCAN", "starting_structure": "a calculated one from the Alexandria database"}, "ground_state": {"method": "r²SCAN", "program": "dft", "energy_above_hull_meV_per_atom": 8, "magnetic_order": "none"}, "notes_on_the_results": {"notes": ["Without the coupling, neither edge is a threefold level that lies clear of the other bands, so no split-off energy is given.", "The remaining notes are on the crystal's structure and ground state.", "The crystal lies 8 meV per atom above another structure of this formula, one from the Materials Project in space group P2_1/m."]}, "run_times": {"this_property": ["r²SCAN+SOC single point with band energies (20 atoms, 24 k-points, with a search for the band edges over many further k-points): 26 s on 16 vCPUs (AMD EPYC)."]}}